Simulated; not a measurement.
{"formula": "NdErO2(CN2)", "space_group": "P3m1", "property": "relaxed structure and formation energy", "method": {"name": "r²SCAN", "program": "our DFT code", "known_error": "On compounds of trivalent lanthanides with 4f in the core in our tests, it missed measured volumes by 1.5% and five formation enthalpies by 0.1 eV per atom on average. Its competing phases and elements may have used any of our builds. Put on one zero, their energies agreed within 0.13 meV per atom in nine of ten, but about one magnetic run in fifty ended in another state."}, "notes": ["A learned potential took the relaxation's first steps, and DFT finished it. No distortion of lower symmetry was looked for, except any that an order of spins or orbitals brings, so the crystal may be unstable against one.", "The hull is built from a list of measured and predicted phases of these elements, in the same method. Most of those were relaxed by a learned potential and then loosely by DFT, which in a few left the potential's cell as it was.", "A label such as O1 counts that element's sites, in the structure's order.", "Our list of phases has no other structure of this formula, so none was compared.", "Nd and Er are calculated as trivalent, with their 4f electrons held in the core, so those moments and levels are left out. Their PAW files are pslibrary's, regenerated with an added f projector that was set by agreement with VASP.", "Holding 4f in the core leaves false steps in formation energy from one lanthanide to the next. In our tests against measurement, and relative to La₂O₃, the sesquioxides in plain r²SCAN are bound too weakly by 0.4 eV for each Pr, 0.25 for Nd and 0.1 for Sm, and too strongly by up to 0.1 for Tb to Er and 0.2 for Tm. Gd's and Lu's, with 4f in the valence, are 0.15 and 0.2 too weak on that scale. The steps are smaller in alloys. The energy above the hull mostly cancels these steps. A frozen 4f shell overstates the lanthanides' contraction. In our r²SCAN tests against measured cells, insulators' volumes were typically 2% too large with Pr or Nd and 1 to 2% too small with Dy to Tm, against 0.5% too large with Y, La or Lu.", "The gap in r²SCAN is usually too narrow, but the 4f levels that are left out, above all Pr's and Tb's, can really lie inside a wide gap, and make the real one narrower still."], "structure": {"cell": {"a": 3.783, "c": 8.232}, "sites": [["Nd", "1a", 0, 0, 0], ["Er", "1b", "1/3", "2/3", 0.3569], ["C", "1c", "2/3", "1/3", 0.6724], ["O", "1a", 0, 0, 0.2916], ["O", "1b", "1/3", "2/3", 0.0869], ["N", "1c", "2/3", "1/3", 0.5236], ["N", "1c", "2/3", "1/3", 0.8219]], "relaxed_in": "r²SCAN", "before_relaxation": {"source": "a calculated one from the Open Quantum Materials Database", "space_group": "P3m1", "cell": {"a": 3.775, "c": 8.211}, "sites": [["Nd", "1a", 0, 0, 0], ["Er", "1b", "1/3", "2/3", 0.3572], ["C", "1c", "2/3", "1/3", 0.6748], ["O", "1a", 0, 0, 0.2918], ["O", "1b", "1/3", "2/3", 0.0864], ["N", "1c", "2/3", "1/3", 0.5245], ["N", "1c", "2/3", "1/3", 0.8256]]}}, "values": {"formation_energy_eV_per_atom": -2.341, "energy_above_hull_meV_per_atom": 24, "band_gap_eV": 4.25, "gap_is_direct": false, "least_direct_gap_eV": 4.26, "density_g_per_cm3": 6.24, "volume_Å3_per_atom": 14.57, "magnetic_order_without_4f_moments": "none", "dimensions_of_bonding": 3, "is_polar": true, "nearest_neighbours_Å": {"C–N": 1.23, "Er–O": 2.22, "Nd–O": 2.3}, "neighbours": {"Nd": "4 O (3 at 2.30 and 1 at 2.40 Å) and 3 N at 2.63 Å", "Er": "4 O (1 at 2.22 and 3 at 2.25 Å) and 3 N at 2.58 Å", "C": "2 N at 1.23 Å (180° apart)", "O1": "3 Er at 2.25 Å and 1 Nd at 2.40 Å", "O2": "1 Er at 2.22 Å and 3 Nd at 2.30 Å", "N1": "1 C at 1.23 Å and 3 Er at 2.58 Å", "N2": "1 C at 1.23 Å and 3 Nd at 2.63 Å"}, "shortest_distances_of_other_pairs_Å": {"Nd–Er": 3.66, "Nd–Nd": 3.78, "Er–Er": 3.78}, "lowest_mixture_of_other_formulas": [{"formula": "Er2O2(CN2)", "space_group": "P-3m1", "share_of_atoms": 0.5, "formation_energy_eV_per_atom": -2.459, "structure_is_from": "the Materials Project"}, {"formula": "Nd2O2(CN2)", "space_group": "P-3m1", "share_of_atoms": 0.5, "formation_energy_eV_per_atom": -2.272, "structure_is_from": "the Materials Project"}], "energy_above_that_mixture_meV_per_atom": 24}, "notes_on_the_results": {"notes": ["Through its 4 O and 3 N, Nd shares edges with 6 Nd and 3 Er. Through its 4 O and 3 N, Er shares edges with 3 Nd and 6 Er. That count leaves out C.", "The formation energy is relative to double hcp Nd, hcp Er (taken without spin, though weak 5d moments would lower that metal by about 20 meV per atom in r²SCAN with 4f frozen), graphite, O₂ molecules and N₂ molecules.", "No moments survive from a start with parallel spins.", "The band gap is indirect, from a point near k = (0.07, 0, 0.1) to Γ. At their nearest, the two edges' k-points lie 0.15 Å⁻¹ apart. The least direct gap lies at Γ. Here k is in the reciprocal axes of the conventional cell."]}, "run_times": {"relaxation_and_ground_state": ["The learned potential PET-OMat, first guess at the structure, which DFT may not use (7 atoms): 9 s on 4 vCPUs (AMD EPYC).", "Our DFT code, r²SCAN single point, 2 runs (7 atoms): 12 s (450 k-points) and 13 s (108 k-points, spin-polarised) on 4 vCPUs (Intel Xeon).", "Our DFT code, r²SCAN relaxation (7 atoms, 108 k-points, 7 steps): 14 s on 4 vCPUs (Intel Xeon).", "Our DFT code, r²SCAN single point with band energies, 4 runs (7 atoms, 108 k-points): from 13 s (bands at 19 k-points) to 15 s (bands at 100 k-points) on 4 vCPUs (Intel Xeon), summing to 55 s.", "Together these used 6.9 vCPU-minutes."]}}